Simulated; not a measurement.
{"formula": "In2VTe4", "space_group": "P-3m1", "property": "one free layer's structure and bands, and the energy to peel it off the crystal", "method": {"name": "r²SCAN+rVV10, with HSE06 for the gap that is marked so", "program": "dft", "known_error": "Layers with moments or a Hubbard U are all but untested against measurement, and in our tests of r²SCAN+rVV10 on others its exfoliation energies lay within the wide scatter of measurements for three crystals and 35% under the one measurement for a fourth, the gaps of 11 monolayers were on average a fifth narrower than tunnelling spectra give on a substrate (which itself narrows them), and the ionisation energies of three dichalcogenides were within 0.15 eV of the usual values on a substrate, so that with the narrow gaps their affinities came out 0.4 to 0.6 eV too large, while wide-gap BN's ionisation energy was 1.5 eV too small. Those tests were all without HSE06."}, "notes": ["The layer's other figures leave out spin–orbit coupling.", "The free layer keeps the order of spins that it has within the crystal, though the crystal as a whole is antiferromagnetic, and no other was tried.", "The shortest contact between the crystal's layers is Te–Te.", "The layer was relaxed with about 14 Å of vacuum between its images, keeping its symmetry, and wasn't tested for distortions or unstable vibrations. Its cell is converged to about 0.3% by its stress, with any steps made between relaxations in fixed cells.", "The space group and the ground state are the bulk crystal's, as are the sizes of the errors in the later notes, though their warnings about the method hold for the layer too.", "The remaining notes are on the crystal's structure and ground state.", "Without a U, the gap in r²SCAN+rVV10 of a compound with moments on an open d shell can be several times too narrow.", "r²SCAN+rVV10 can choose the wrong magnetic order, or give one to a crystal that really has none."], "caution": "Some of these results are doubtful; see the notes after them.", "values": {"exfoliation_energy_meV_per_Å2": 15.5, "exfoliation_energy_meV_per_atom": 36, "layer_band_gap_eV": 0.7, "layer_gap_is_direct": false, "layer_least_direct_gap_within_one_spin_eV": 1.09, "layer_valence_top_at": "a point 0.4 of the way from Γ to K", "layer_conduction_bottom_at": "Γ", "layer_band_gap_hse06_eV": 1.35, "layer_band_gap_with_spin_orbit_eV": 0.7, "layer_ionisation_energy_eV": 4.5, "layer_electron_affinity_eV": 3.8, "layer_magnetic_order": "ferromagnetic", "layer_net_moment_μB_per_formula_unit": 3.0, "layer_thickness_between_outermost_nuclei_Å": 10.87, "layer_strain_when_freed_percent": 0.0, "layer_spacing_in_the_crystal_Å": 14.26, "shortest_contact_between_layers_Å": 4.2}, "structure": {"free_layer": {"layer_group_in_its_standard_setting": "p-3m1", "cell": {"a": 4.322, "b": 4.322, "gamma": 120.0}, "columns": ["element", "x", "y", "height_Å", "moment_within_its_sphere_μB"], "atoms": [["In", 0.3333, 0.6667, -4.082, 0.01], ["In", 0.6667, 0.3333, 4.082, 0.01], ["V", 0.0, 0.0, 0.0, 2.61], ["Te", 0.6667, 0.3333, -5.434, 0.02], ["Te", 0.3333, 0.6667, -1.354, -0.05], ["Te", 0.6667, 0.3333, 1.354, -0.05], ["Te", 0.3333, 0.6667, 5.434, 0.02]], "relaxed_in": "r²SCAN+rVV10"}, "bulk_crystal": {"cell": {"a": 4.322, "c": 14.255}, "sites": [["In", "2d", "1/3", "2/3", 0.2863], ["V", "1a", 0, 0, 0], ["Te", "2d", "1/3", "2/3", 0.0948], ["Te", "2d", "1/3", "2/3", 0.6187]], "relaxed_in": "r²SCAN+rVV10", "starting_structure": "a calculated one, made by putting other elements into a structure from the Materials Project or the Crystallography Open Database and relaxing it with the learned potential PET-OMat"}}, "ground_state": {"method": "r²SCAN+rVV10", "program": "dft", "energy_above_hull_meV_per_atom": 0, "magnetic_order": "antiferromagnetic", "kind_of_order_is_decided_in_this_method": false}, "notes_on_the_results": {"notes": ["The edges of the layer's gap belong to opposite spins.", "Where the edges lie is less sure than the gap, since other valleys may come close.", "In HSE06, by the DFT code, at the same positions and without spin–orbit coupling, the layer's gap is 1.35 eV. The crystal's gap in HSE06 is 1.13 eV.", "In the DFT code's r²SCAN+rVV10, the layer's gap is 0.70 eV with spin–orbit coupling and 0.70 eV without. The run with the coupling was started with the spins along the layer's normal.", "The remaining notes are on the crystal's structure and ground state.", "The magnetic order is undecided, since the lowest states are too close to rank with confidence.", "The gap depends on the order: in r²SCAN+rVV10 and on the same k-points, another state, with a net moment of 3.0 μB per formula unit, has a gap that is 0.20 eV narrower."]}, "run_times": {"this_property": ["r²SCAN+rVV10 single point, 4 runs (14 atoms, 98 k-points, spin-polarised): 8 to 43 s each on 16 vCPUs (AMD EPYC), summing to 1.8 min.", "r²SCAN+rVV10 single point, 2 runs (7 atoms, 49 k-points, spin-polarised, cell with vacuum): 11 to 17 s each on 4 vCPUs (AMD EPYC).", "r²SCAN+rVV10 relaxation in a fixed cell, 2 runs (7 atoms, 49 k-points, spin-polarised, cell with vacuum): 9 s (3 steps) and 11 s (4 steps) on 16 vCPUs (AMD EPYC).", "r²SCAN+rVV10 single point with band energies, 2 runs (7 atoms, 49 k-points, bands at 72 k-points, spin-polarised, cell with vacuum): 12 to 15 s each on 16 vCPUs (AMD EPYC).", "r²SCAN+rVV10 single point with band energies, 3 runs (7 atoms, spin-polarised, cell with vacuum): from 26 s (36 k-points, bands at 15 k-points) to 35 s (49 k-points, bands at 17 k-points) on 4 vCPUs (AMD EPYC), summing to 91 s.", "HSE06 single point with band energies, 2 runs (25 k-points, spin-polarised): 48 s (7 atoms, bands at 5 k-points, cell with vacuum) and 56 s (14 atoms, bands at 3 k-points) on 16 vCPUs (AMD EPYC).", "r²SCAN+rVV10+SOC single point with band energies (7 atoms, 36 k-points, bands at 15 k-points, cell with vacuum): 59 s on 16 vCPUs (AMD EPYC).", "Together these used 92 vCPU-minutes."]}}